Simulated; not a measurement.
{"formula": "Sr2MgAu3Sn4", "space_group": "P-4m2", "property": "orbital make-up of the electronic states", "method": {"name": "r²SCAN, with Löwdin's projections of the states", "program": "our DFT code", "known_error": "In our tests on 61 crystals, our DFT code and VASP agreed within 0.05 eV on a centre and 1 point on a share nine times in ten, but another choice of orbitals often changes a share by 10 to 60% of itself, and typically moves a centre by 0.1 eV, or by 0.3 for an early metal's d and 0.7 for a metal's p."}, "notes": ["Our DFT code projects the states on free atoms' orbitals, made orthogonal by Löwdin's method, and our own script averages over energy, so counts and shares are approximate.", "A shell's centre is the mean energy of the middle 80% of its filled states, over all its element's atoms, and its marks are the means around their 10% and 90% points. Its count includes its share of the bonds, so a formally empty shell has one too.", "Energies are from the Fermi level, and states are counted down to −12 eV, or −17 for Sn 5s and Sn 5p. A shell may have gaps between its marks, so its centre is a mean and needn't be a level. Weight in a distant band can pull a mark far out, and the centre too.", "Densities of states are of both spins, and are converged to about 5%, except beside narrow peaks and in dips. Those at the Fermi level are averaged over about 0.1 eV, so beside a steep edge they take in its tail.", "The rest of the states lies in shells that aren't named, such as most elements' outer s, or in no orbital, as between the atoms. Most metals' empty p shells aren't projected on, so their neighbours' counts and shares take in part of that weight.", "The empty d shell of Sr is projected on for the shares, and not for the counts.", "The d shell of Sr is wide enough to take in part of the neighbours' states, so its weight at the Fermi level can be too high.", "These states are calculated without spin–orbit coupling, which would split Au 5d and Sn 5p.", "The remaining notes are on the crystal's structure and ground state.", "r²SCAN puts grey tin, the reference for Sn, about 0.1 eV per atom too far below white tin, the metal (against the real difference in Mehl et al., arXiv:2010.07168). So a metal's formation energy can be about 0.1 eV too high for each Sn atom, as our fit to measured intermetallics also finds, with a wide scatter. That changes its energy above the hull only where elemental Sn is a competing phase."], "values": {"filled_shells": {"Au 5d": {"electrons_per_atom": 9.7, "centre_eV": -4.93, "lower_mark_eV": -5.8, "upper_mark_eV": -3.6}, "Sn 5s": {"electrons_per_atom": 1.6, "centre_eV": -7.36, "lower_mark_eV": -9.7, "upper_mark_eV": -2.4}, "Sn 5p": {"electrons_per_atom": 3.4, "centre_eV": -2.7, "lower_mark_eV": -6.2, "upper_mark_eV": -0.5}}, "states_at_the_fermi_level_per_eV_per_atom": 0.35, "mean_states_per_eV_per_atom_in_ranges_from_the_fermi_level": {"−1.5 to 0 eV": 0.48, "−0.3 to 0 eV": 0.33, "0 to 0.3 eV": 0.3, "0 to 1.5 eV": 0.23}, "shares_at_the_fermi_level_percent": {"Sn 5p": 59, "Sr 4d": 15, "Au 5d": 9, "Sn 5s": 6, "the rest": 11}, "states_at_the_fermi_level_per_eV_per_atom_of_its_element": {"Sr 4d": 0.26, "Au 5d": 0.1, "Sn 5s": 0.052, "Sn 5p": 0.53}}, "structure": {"cell": {"a": 4.579, "c": 12.072}, "sites": [["Sr", "2g", 0, 0.5, 0.2518], ["Mg", "1a", 0, 0, 0], ["Au", "1b", 0.5, 0.5, 0], ["Au", "2g", 0, 0.5, 0.6381], ["Sn", "1c", 0.5, 0.5, 0.5], ["Sn", "1d", 0, 0, 0.5], ["Sn", "2g", 0, 0.5, 0.8605]], "relaxed_in": "r²SCAN", "starting_structure": "a calculated one from the Alexandria database"}, "ground_state": {"method": "r²SCAN", "program": "our DFT code", "energy_above_hull_meV_per_atom": 42, "magnetic_order": "none"}, "notes_on_the_results": {"notes": ["Within 1.5 eV of the Fermi level the density of states, per eV and atom and averaged over about 0.1 eV, is highest (0.55) at −1.25 eV. It stays above half of that from −2.93 to +0.23 eV, which reaches beyond those 1.5 eV. Within 1.5 eV of the Fermi level it is lowest (0.15) at +1.10 eV."]}, "run_times": {"this_property": ["Our DFT code, r²SCAN single point with density of states, 2 runs (10 atoms, 192 k-points, 1,176-point k-mesh for the density of states): 37 to 44 s each on 16 vCPUs (AMD EPYC).", "Of these, the runs added for the analysis of the shells (methods run: r²SCAN) used 12 vCPU-minutes.", "Of these, the runs added for the analysis of the Fermi level (methods run: r²SCAN) used 9.9 vCPU-minutes.", "A calculation may also rest on runs that weren't added for it."]}}